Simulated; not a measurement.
{"formula": "Pb2(C2O4)Cl2", "space_group": "C2/m", "property": "Seebeck coefficient against doping and temperature", "of": {"carriers": "holes"}, "method": {"name": "Boltzmann equation at a constant relaxation time, on r²SCAN's bands with spin–orbit coupling", "program": "The DFT code and BoltzTraP2 26.3.1", "known_error": "In our only tests with gaps over 1 eV in r²SCAN, on three oxides and TiCoSb, whose gaps reach 2.2 eV, it fell short of all 14 measured coefficients, typically by a third. Our checks add no k-points between the lines that a note describes, so a value can occasionally be off by several times what they show, above all where many bands cross near an edge, as in a supercell."}, "notes": ["Each mass is that of one parabolic band with as many holes and the same conductivity or Seebeck coefficient.", "The values without an axis are for grains of all orientations side by side. In so low a symmetry the axes are the conductivity's principal ones, which are found anew at each doping and temperature.", "While one sign of carrier conducts, the coefficient depends on how the relaxation time changes with energy, and not on its length. The second set of values has scattering in proportion to the density of states, which in doped crystals missed measurements by more, nearly always falling short, and sometimes had the wrong sign.", "Doping only moves the Fermi level in the static crystal's bands, which is crude at 10²¹ per cm³. Phonon drag and polarons are left out, and whether the crystal can be so doped or so heated isn't calculated.", "The remaining notes are on the crystal's structure and ground state.", "The gap in r²SCAN is typically 20 to 30% too narrow, by our tests."], "caution": "Some of these results are doubtful; see the notes after them.", "structure": {"cell": {"a": 5.933, "b": 5.902, "c": 9.474, "beta": 95.64}, "sites": [["Pb", "4i", 0.2332, 0, 0.2758], ["C", "4g", 0, 0.3686, 0], ["O", "8j", 0.057, 0.2708, 0.8914], ["Cl", "4i", 0.2718, 0, 0.6164]], "relaxed_in": "r²SCAN", "starting_structure": "a calculated one from the Materials Project"}, "values": {"net_doping_per_cm3": [1e+18, 1e+19, 1e+20, 1e+21], "seebeck_coefficient_microvolt_per_K": {"300 K": [720, 522, 325, 142], "600 K": [794, 595, 397, 202], "900 K": [826, 628, 429, 231]}, "seebeck_coefficient_with_scattering_by_density_of_states_microvolt_per_K": {"300 K": [681, 483, 288, 117], "600 K": [773, 575, 378, 189], "900 K": [815, 616, 418, 223]}, "seebeck_coefficient_by_axis_microvolt_per_K": {"best conducting": {"300 K": [718, 520, 323, 143], "600 K": [790, 592, 394, 198], "900 K": [821, 623, 425, 226]}, "second": {"300 K": [716, 518, 320, 129], "600 K": [778, 579, 381, 184], "900 K": [810, 612, 413, 216]}, "third": {"300 K": [738, 540, 344, 173], "600 K": [833, 634, 437, 242], "900 K": [860, 661, 463, 262]}}, "conductivity_over_relaxation_time_1e18_per_ohm_m_s": {"300 K": [0.012, 0.12, 1.2, 11], "600 K": [0.01, 0.1, 1.0, 9.8], "900 K": [0.0092, 0.092, 0.92, 8.9]}, "conductivity_over_relaxation_time_by_axis_1e18_per_ohm_m_s": {"best conducting": {"300 K": [0.019, 0.19, 1.9, 17], "600 K": [0.016, 0.16, 1.6, 16], "900 K": [0.015, 0.15, 1.5, 14]}, "second": {"300 K": [0.011, 0.11, 1.1, 10], "600 K": [0.0091, 0.091, 0.9, 8.4], "900 K": [0.0076, 0.076, 0.76, 7.1]}, "third": {"300 K": [0.0046, 0.046, 0.45, 4.5], "600 K": [0.0051, 0.051, 0.51, 5.3], "900 K": [0.0055, 0.055, 0.55, 5.6]}}, "fermi_level_below_the_valence_band_top_eV": {"300 K": [-0.16, -0.1, -0.03, 0.04], "600 K": [-0.36, -0.24, -0.12, 0.01], "900 K": [-0.59, -0.41, -0.23, -0.04]}, "conductivity_mass_in_electron_masses": {"300 K": [2.4, 2.4, 2.4, 2.6], "600 K": [2.8, 2.8, 2.8, 2.9], "900 K": [3.1, 3.1, 3.1, 3.2]}, "seebeck_mass_in_electron_masses": {"300 K": [5.8, 5.8, 5.8, 5.7], "600 K": [5.1, 5.1, 5.1, 4.9], "900 K": [4.4, 4.4, 4.4, 4.2]}, "highest_power_factor_over_relaxation_time_1e10_W_per_m_K2_s": {"300 K": 22, "600 K": 40, "900 K": 48}, "doping_at_that_power_factor_per_cm3": {"300 K": 9e+20, "600 K": 1e+21, "900 K": 1e+21}, "seebeck_coefficient_at_that_power_factor_microvolt_per_K": {"300 K": 153, "600 K": 202, "900 K": 231}, "gap_of_these_bands_eV": 3.18}, "ground_state": {"method": "r²SCAN", "program": "dft", "energy_above_hull_meV_per_atom": 49, "magnetic_order": "none"}, "notes_on_the_results": {"notes": ["The bands have a gap of 3.18 eV, against a gap of 3.27 eV without spin–orbit coupling.", "Within 0.3 eV of their top, the valence bands have maxima at a point near k = (0.56, 0.42, 0.21) (4 valleys) and at the zone-boundary point k = (0.5, 0.5, −0.5) (2 valleys, 0.16 eV lower). Here k is in the reciprocal axes of the conventional cell. Valleys with a barrier of under 15 meV between them count as one. Where two bands cross, the interpolation can make the crossing look like a valley.", "The sums count the calculated bands' states within 1.2 eV of the band edges, with BoltzTraP2's limit on the Fermi function's argument (fd._FD_XMAX) set to 60. For the second set, our script finds the mean squared velocity at each energy in bins of 0.005 meV, on up to eight randomly shifted k-meshes.", "BoltzTraP2 interpolated the bands from 1,815 k-points that symmetry leaves distinct, and misses further points near the edges by about 1 meV. The crystal's lattice planes lie up to 9.4 Å apart, so each k-point near a band edge was put on a line of 16 across the zone, at right angles to those planes. As a check, the sums were repeated with lines of half as many, and with a Fourier series that is smoother from one line to the next, each time with other random shifts. That changes the given tables of Seebeck coefficients and conductivities by 1% or less, with a coefficient's size taken as at least 86 μV/K and at most 500.", "The highest power factor is sought among the dopings of 10¹⁷ to 10²¹ per cm³ that give the coefficient the carriers' own sign, and leave the Fermi level within 0.5 eV of the gap. At 600 and 900 K it is still rising at one of those limits."]}, "run_times": {"this_property": ["r²SCAN+SOC single point with band energies, 2 runs (10 atoms, 64 k-points): 14 s (bands at 78 k-points) and 27 s (bands at 304 k-points) on 16 vCPUs (AMD EPYC).", "r²SCAN+SOC single point with band energies, 6 runs (10 atoms, 64 k-points): from 23 s (bands at 247 k-points) to 90 s (bands at 246 k-points) on 16 vCPUs (Intel Xeon), summing to 4.8 min.", "BoltzTraP2, band interpolation and Boltzmann transport, 3 runs (10 atoms, 10 bands): from 23 s (915 irreducible k-points) to 49 s (1,815 irreducible k-points) on 4 vCPUs (AMD EPYC), summing to 1.8 min.", "BoltzTraP2, band interpolation and search for valleys (10 atoms, 10 bands, 342 irreducible k-points): 2 s on 4 vCPUs (Intel Xeon).", "Together these used 96 vCPU-minutes."]}}